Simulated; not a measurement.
{"material": "NiGa on diamond(110)", "family": "contacts to diamond", "design": {"semiconductor": "diamond", "face": "(110)", "contact": "NiGa", "termination": null}, "name": "NiGa on diamond(110)", "semiconductor": "diamond", "semiconductor_face": "(110)", "contact": "NiGa", "contact_structure": "CsCl type", "contact_space_group": "Pm-3m", "spin": "none, so any magnetic order is left out", "terminating_element": null, "segregated_element": null, "method": "Periodic cells of alternating semiconductor and contact, each with two interfaces and its own orientation of the contact, which takes the strain. The learned potential PET-MAD chose each cell's endings and arrangement. Our DFT code then relaxed all but the semiconductor's middle in r²SCAN (PAW, 480 eV). A barrier joins r²SCAN's Fermi level to the bulk's HSE06 band edges through the electrostatic potential in that middle, with spin–orbit coupling in the valence edge. It and the interface energy are means of the cell's two interfaces. The interface energy is against the bulk semiconductor and the strained contact, whose strain energy is the learned potential's, at the chemical potentials given, which are in the middle of any range that is left free, and against the pure element for any added atoms. That with no reservoir has each cell at the potentials that favour it least, of those that the two crystals allow. A relaxation has settled once its forces are under 0.12 eV/Å and the next step promises under 0.03 eV, or once they are under 0.35 eV/Å and two steps have gained under 0.03 eV.", "check_against_measurements": {"summary": "This method failed its comparison with measurements on such contacts. Against published hole barriers of 38 contacts on bare or terminated diamond, it was 0.62 eV off (root mean square), and 0.31 eV too high on average. The difference between two contacts or terminations was 0.66 eV off, which ties with the 0.67 eV of predicting none. Compounds and interface energies are unchecked. That comparison came before terminated faces were made to keep their order, and a rerun of most of those cases was no better. The calculated gap is 5.30 eV, against a measured 5.47 (as quoted by Baumann and Nemanich, Journal of Applied Physics 83, 2072, 1998). So these values are this method's, and aren't known to be a real contact's.", "properties": {}}, "notes": ["with one cell, the barrier is that of the arrangement found, and another search could give a different one", "every interface is clean and at 0 K; the search lets the outer 3 to 4 Å of each crystal mix, which for a reactive metal can take up most or all of the contact, as that may be only 11 Å thick", "the search is short and can miss the lowest arrangement, and the barriers have no image lowering or band bending", "the k-mesh is shifted to leave out the zone's centre, so states at a band's very edge aren't sampled; a negative barrier means that the Fermi level lies in the band, and its size is rough", "VASP supplied the band edges' small steps from the k-mesh to the true extrema, and the spin–orbit shift"], "electron_barrier_eV": 4.27, "hole_barrier_eV": 1.03, "hse06_band_gap_eV": 5.3, "interface_energy_J_per_m2": 3.98, "interface_energy_with_no_reservoir_J_per_m2": 4.06, "values_are": "means over the cells", "cells_without_a_result": 0, "barrier_standard_error_eV": 0.14, "barrier_standard_error_is": "from the 0.14 eV by which such a contact's cells usually scatter", "chemical_potentials_against_the_elements_eV": {"C": 0.0, "Ni": -0.36, "Ga": -0.36}, "cells": [{"contact_face": "(110)", "contact_strains_percent": [1.0, 1.0], "area_angstrom2": 35.9, "formula": "C96Ga20Ni19", "electron_barrier_eV": 4.27, "hole_barrier_eV": 1.03, "interface_energy_J_per_m2": 3.98, "k_mesh": [6, 4, 1], "largest_force_eV_per_angstrom": 0.211, "relaxation_settled": true, "thickest_mixed_layer_angstrom": 0.0, "contact_atoms": 39, "contact_atoms_over_3.6_angstrom_from_the_semiconductors": 28, "structure_from_the_learned_potential": {"lattice_angstrom": [[5.035, 0.0, 0.0], [0.0, 7.121, 0.0], [-0.832, 2.602, 29.106]], "species": ["Ni", "Ni", "Ga", "Ga", "Ga", "Ni", "Ga", "Ga", "Ni", "Ni", "C", "C", "C", "C", "C", "C", "C", "C", "C", "C", "C", "C", "C", "C", "C", "C", "C", "C", "C", "C", "C", "C", "C", "C", "C", "C", "C", "C", "C", "C", "C", "C", "C", "C", "C", "C", "C", "C", "C", "C", "C", "C", "C", "C", "C", "C", "C", "C", "C", "C", "C", "C", "C", "C", "C", "C", "C", "C", "C", "C", "C", "C", "C", "C", "C", "C", "C", "C", "C", "C", "C", "C", "C", "C", "C", "C", "C", "C", "C", "C", "C", "C", "C", "C", "C", "C", "C", "C", "C", "C", "C", "C", "C", "C", "C", "C", "Ni", "Ga", "Ga", "Ni", "Ga", "Ni", "Ni", "Ga", "Ni", "Ga", "Ga", "Ni", "Ga", "Ni", "Ga", "Ni", "Ga", "Ni", "Ga", "Ni", "Ga", "Ni", "Ga", "Ni", "Ga", "Ni", "Ga", "Ni", "Ga"], "cartesian_positions_angstrom": [[1.098, 7.051, -10.518], [2.71, 4.538, -10.519], [3.532, 6.903, -10.371], [0.278, 4.687, -10.366], [1.905, 2.233, -10.334], [4.423, 2.228, -10.288], [0.134, 0.428, -8.424], [3.671, 4.037, -8.43], [2.614, 0.741, -8.349], [1.193, 3.728, -8.345], [2.524, 6.226, -6.942], [1.269, 5.368, -6.944], [0.012, 6.198, -6.928], [3.776, 5.389, -6.936], [3.762, 1.822, -6.931], [0.024, 2.651, -6.927], [1.277, 1.803, -6.902], [2.509, 2.669, -6.908], [2.521, 0.011, -5.67], [0.008, 0.005, -5.669], [3.783, 0.894, -5.677], [1.269, 4.456, -5.68], [0.008, 3.584, -5.682], [1.265, 0.881, -5.662], [3.778, 4.462, -5.673], [2.519, 3.584, -5.665], [0.003, 6.233, -4.409], [2.515, 6.23, -4.407], [0.004, 2.679, -4.42], [1.264, 1.79, -4.403], [2.522, 2.678, -4.406], [3.78, 1.79, -4.404], [3.778, 5.35, -4.403], [1.259, 5.346, -4.411], [0.0, 0.0, -3.147], [3.777, 4.451, -3.147], [0.0, 3.561, -3.147], [3.777, 0.89, -3.147], [2.518, 0.0, -3.147], [1.259, 4.451, -3.147], [2.518, 3.561, -3.147], [1.259, 0.89, -3.147], [1.259, 1.78, -1.888], [0.0, 6.231, -1.888], [1.259, 5.341, -1.888], [0.0, 2.67, -1.888], [3.777, 1.78, -1.888], [2.518, 6.231, -1.888], [3.777, 5.341, -1.888], [2.518, 2.67, -1.888], [2.518, 3.561, -0.629], [1.259, 0.89, -0.629], [2.518, 0.0, -0.629], [1.259, 4.451, -0.629], [0.0, 3.561, -0.629], [3.777, 0.89, -0.629], [0.0, 0.0, -0.629], [3.777, 4.451, -0.629], [3.777, 5.341, 0.629], [2.518, 2.67, 0.629], [3.777, 1.78, 0.629], [2.518, 6.231, 0.629], [1.259, 5.341, 0.629], [0.0, 2.67, 0.629], [1.259, 1.78, 0.629], [0.0, 6.231, 0.629], [0.0, 0.0, 1.888], [3.777, 4.451, 1.888], [0.0, 3.561, 1.888], [3.777, 0.89, 1.888], [2.518, 0.0, 1.888], [1.259, 4.451, 1.888], [2.518, 3.561, 1.888], [1.259, 0.89, 1.888], [1.259, 1.78, 3.147], [0.0, 6.231, 3.147], [1.259, 5.341, 3.147], [0.0, 2.67, 3.147], [3.777, 1.78, 3.147], [2.518, 6.231, 3.147], [3.777, 5.341, 3.147], [2.518, 2.67, 3.147], [3.771, 0.886, 4.404], [0.0, 3.551, 4.41], [2.507, 0.01, 4.406], [5.034, 0.008, 4.4], [3.778, 4.445, 4.39], [1.256, 4.439, 4.416], [1.25, 0.896, 4.41], [2.516, 3.558, 4.418], [3.784, 5.376, 5.629], [5.041, 6.231, 5.648], [2.52, 6.227, 5.659], [5.015, 2.653, 5.675], [3.774, 1.769, 5.674], [1.255, 5.36, 5.668], [2.515, 2.657, 5.71], [1.248, 1.785, 5.705], [3.793, 4.478, 6.835], [4.98, 3.593, 6.899], [2.532, 7.131, 6.9], [1.254, 0.81, 6.92], [5.033, 7.095, 6.912], [2.52, 3.668, 6.914], [1.213, 4.411, 6.91], [3.79, 0.85, 6.924], [0.047, 5.611, 8.333], [4.042, 2.4, 8.354], [2.716, 6.017, 8.611], [1.947, 3.68, 8.788], [1.355, 1.347, 8.827], [3.558, 4.885, 10.647], [0.183, 2.457, 10.589], [4.488, 7.181, 10.447], [1.99, 7.172, 10.697], [0.994, 4.848, 10.608], [2.783, 2.5, 10.714], [1.892, 3.676, 12.678], [4.43, 3.676, 12.644], [3.652, 1.254, 12.619], [1.108, 1.289, 12.642], [0.265, 6.059, 12.605], [2.786, 6.013, 12.677], [0.233, 2.48, 14.637], [2.766, 2.457, 14.66], [1.954, 0.091, 14.671], [4.458, 0.094, 14.663], [3.597, 4.834, 14.697], [1.074, 4.859, 14.664], [3.596, 1.274, 16.709], [1.076, 1.281, 16.64], [0.268, 6.02, 16.677], [2.801, 5.994, 16.706], [1.885, 3.655, 16.674], [4.392, 3.675, 16.699]]}, "structure_relaxed_in_r2scan": {"lattice_angstrom": [[5.035, 0.0, 0.0], [0.0, 7.121, 0.0], [-0.788, 2.635, 29.142]], "species": ["Ni", "Ni", "Ga", "Ga", "Ga", "Ni", "Ga", "Ga", "Ni", "Ni", "C", "C", "C", "C", "C", "C", "C", "C", "C", "C", "C", "C", "C", "C", "C", "C", "C", "C", "C", "C", "C", "C", "C", "C", "C", "C", "C", "C", "C", "C", "C", "C", "C", "C", "C", "C", "C", "C", "C", "C", "C", "C", "C", "C", "C", "C", "C", "C", "C", "C", "C", "C", "C", "C", "C", "C", "C", "C", "C", "C", "C", "C", "C", "C", "C", "C", "C", "C", "C", "C", "C", "C", "C", "C", "C", "C", "C", "C", "C", "C", "C", "C", "C", "C", "C", "C", "C", "C", "C", "C", "C", "C", "C", "C", "C", "C", "Ni", "Ga", "Ga", "Ni", "Ga", "Ni", "Ni", "Ga", "Ni", "Ga", "Ga", "Ni", "Ga", "Ni", "Ga", "Ni", "Ga", "Ni", "Ga", "Ni", "Ga", "Ni", "Ga", "Ni", "Ga", "Ni", "Ga", "Ni", "Ga"], "cartesian_positions_angstrom": [[1.088, 7.033, -10.526], [2.687, 4.574, -10.532], [3.52, 6.932, -10.366], [0.257, 4.682, -10.367], [1.892, 2.239, -10.309], [4.414, 2.262, -10.277], [0.128, 0.404, -8.414], [3.644, 4.054, -8.418], [2.604, 0.786, -8.344], [1.163, 3.671, -8.345], [2.511, 6.214, -6.936], [1.258, 5.359, -6.935], [0.006, 6.188, -6.922], [3.768, 5.391, -6.914], [3.753, 1.808, -6.908], [0.017, 2.643, -6.91], [1.268, 1.794, -6.883], [2.502, 2.658, -6.883], [2.513, -0.002, -5.674], [-0.0, -0.011, -5.667], [3.774, 0.875, -5.672], [1.262, 4.449, -5.677], [-0.002, 3.574, -5.672], [1.258, 0.864, -5.66], [3.77, 4.458, -5.667], [2.515, 3.584, -5.658], [-0.004, 6.227, -4.403], [2.514, 6.222, -4.406], [-0.005, 2.668, -4.41], [1.255, 1.78, -4.407], [2.517, 2.666, -4.409], [3.775, 1.776, -4.411], [3.774, 5.341, -4.405], [1.254, 5.342, -4.407], [0.0, 0.0, -3.147], [3.777, 4.451, -3.147], [0.0, 3.561, -3.147], [3.777, 0.89, -3.147], [2.518, 0.0, -3.147], [1.259, 4.451, -3.147], [2.518, 3.561, -3.147], [1.259, 0.89, -3.147], [1.259, 1.78, -1.888], [0.0, 6.231, -1.888], [1.259, 5.341, -1.888], [0.0, 2.67, -1.888], [3.777, 1.78, -1.888], [2.518, 6.231, -1.888], [3.777, 5.341, -1.888], [2.518, 2.67, -1.888], [2.518, 3.561, -0.629], [1.259, 0.89, -0.629], [2.518, 0.0, -0.629], [1.259, 4.451, -0.629], [0.0, 3.561, -0.629], [3.777, 0.89, -0.629], [0.0, 0.0, -0.629], [3.777, 4.451, -0.629], [3.777, 5.341, 0.629], [2.518, 2.67, 0.629], [3.777, 1.78, 0.629], [2.518, 6.231, 0.629], [1.259, 5.341, 0.629], [0.0, 2.67, 0.629], [1.259, 1.78, 0.629], [0.0, 6.231, 0.629], [0.0, 0.0, 1.888], [3.777, 4.451, 1.888], [0.0, 3.561, 1.888], [3.777, 0.89, 1.888], [2.518, 0.0, 1.888], [1.259, 4.451, 1.888], [2.518, 3.561, 1.888], [1.259, 0.89, 1.888], [1.259, 1.78, 3.147], [0.0, 6.231, 3.147], [1.259, 5.341, 3.147], [0.0, 2.67, 3.147], [3.777, 1.78, 3.147], [2.518, 6.231, 3.147], [3.777, 5.341, 3.147], [2.518, 2.67, 3.147], [3.775, 0.888, 4.406], [0.002, 3.555, 4.409], [2.513, 0.006, 4.405], [5.039, 0.01, 4.399], [3.778, 4.445, 4.399], [1.264, 4.443, 4.412], [1.26, 0.896, 4.412], [2.52, 3.554, 4.419], [3.781, 5.38, 5.626], [5.037, 6.231, 5.642], [2.524, 6.239, 5.66], [5.03, 2.641, 5.664], [3.78, 1.768, 5.683], [1.256, 5.362, 5.664], [2.517, 2.653, 5.715], [1.254, 1.771, 5.712], [3.799, 4.478, 6.8], [4.989, 3.604, 6.873], [2.536, 7.127, 6.916], [1.252, 0.799, 6.939], [5.03, 7.083, 6.903], [2.52, 3.671, 6.904], [1.225, 4.421, 6.88], [3.802, 0.842, 6.936], [-0.022, 5.44, 8.285], [4.092, 2.39, 8.344], [2.691, 6.07, 8.628], [2.087, 3.696, 8.833], [1.397, 1.412, 8.821], [3.622, 4.971, 10.644], [0.25, 2.54, 10.587], [4.527, 7.264, 10.525], [2.031, 7.27, 10.747], [1.038, 4.941, 10.578], [2.857, 2.541, 10.746], [1.904, 3.753, 12.643], [4.458, 3.735, 12.662], [3.679, 1.302, 12.663], [1.132, 1.366, 12.694], [0.332, 6.116, 12.614], [2.836, 6.066, 12.704], [0.207, 2.546, 14.686], [2.762, 2.526, 14.686], [2.004, 0.122, 14.708], [4.496, 0.134, 14.702], [3.651, 4.884, 14.726], [1.117, 4.898, 14.684], [3.608, 1.321, 16.76], [1.093, 1.323, 16.651], [0.316, 6.05, 16.729], [2.836, 6.025, 16.746], [1.871, 3.695, 16.727], [4.394, 3.725, 16.752]]}}], "notes_on_the_results": {"notes": ["the search could add or remove atoms at the chemical potentials given, as if from a reservoir, and the interface energy includes what that gained; had the two crystals been their only source, with pure elements left over, the same cells would give 4.06 J/m², or less if those elements reacted in turn"]}, "run_times": ["structure search with the learned potential PET-MAD (135 atoms): 722 s on 16 vCPUs (Intel Xeon).", "r²SCAN relaxation in our DFT code (135 atoms): 395 s on 16 vCPUs (AMD EPYC).", "r²SCAN single point in our DFT code (135 atoms): 478 s on 16 vCPUs (Intel Xeon)."]}